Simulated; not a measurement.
{"material": "amorphous Mg₀.₈Zr₀.₂O₁.₂ on 4H-SiC", "family": "amorphous insulators on GaN and silicon carbide", "design": {"channel": "4H-SiC", "host": "Mg", "guest": "Zr", "share": 0.2, "nitrogen": 0}, "what": "one cell of amorphous Mg₀.₈Zr₀.₂O₁.₂", "formula": "Mg44Zr11O66", "method": "Quenched from the melt with the learned potential PET-MAD, which also gave the vibrations, and relaxed with its cell in r²SCAN (our DFT code). The gap with vibrations is from one snapshot, so its difference from the gap at rest is noisy. A gap is at Γ. It passes over one filled level for every 20 anions, and up to as many empty ones that are spread over fewer than ten atoms. The optical permittivity is from r²SCAN in VASP.", "check_against_measurements": {"summary": "Barriers for holes were compared with 18 photoemission values from three groups, mostly of simple oxides on GaN. A change of insulator within one group's values was 0.63 eV off, against 1.03 eV for predicting no change, but among the metal oxides alone it was hardly better than predicting no change. Barriers for electrons failed the same check (1.6 eV off, no better than no change), and oxynitrides, the interface's own dipole and the other properties are unchecked.", "properties": {"barrier for holes": {"bar": "missed, with an error in a change of 0.63 eV, where 0.5 was allowed and predicting no change gives 1.03", "least_change_taken_as_resolved": "0.65 eV"}}, "failed": {"barrier for electrons": "an error in a change of 1.63 eV, against a bar of 0.50 and 1.60 for predicting no change"}}, "caveats": ["The hybrid's gaps of these glasses can miss those of real films by about 2 eV either way. Silica's is 9.9 eV against a measured 8.9 (Afanas'ev and Stesmans, 2000), and MgO's barriers on GaN are 2.3 eV for holes and 0.1 for electrons, against a measured 1.2 and 2.8 (Supardan and colleagues, 2019)."], "caution": "Some of these results are doubtful; see the notes after them.", "quench_ps": 14.1, "partly_crystallised": false, "density_g_cm3": 3.537, "optical_permittivity_zz": 3.213, "gap_ev": {"r2scan": 3.921, "hse06": 4.898, "dielectric_dependent_pbe0": 6.208, "dielectric_dependent_pbe0_with_vibrations": 5.929}, "cations": {"Mg": {"anions_around": 4.523, "median_bond_angstrom": 2.013}, "Zr": {"anions_around": 5.909, "median_bond_angstrom": 2.096}}, "largest_force_left_ev_angstrom": 0.038, "structure_from_learned_potential": {"lattice_angstrom": [[11.389, 0.0, 0.0], [0.0, 11.389, 0.0], [0.0, 0.0, 11.389]], "sites_fractional": [["O", 0.6815, 0.2736, 0.6896], ["Zr", 0.7187, 0.6485, 0.7079], ["O", 0.1129, 0.5883, 0.7962], ["Mg", 0.5638, 0.1778, 0.7648], ["Mg", 0.6086, 0.9944, 0.3619], ["Mg", 0.3401, 0.3482, 0.1784], ["Mg", 0.3548, 0.9752, 0.9161], ["O", 0.5966, 0.6516, 0.3042], ["O", 0.9686, 0.4824, 0.5625], ["O", 0.2093, 0.4056, 0.6652], ["Mg", 0.4245, 0.6425, 0.2847], ["Mg", 0.5231, 0.4559, 0.8578], ["Zr", 0.7684, 0.1241, 0.6098], ["Mg", 0.8796, 0.0995, 0.9511], ["O", 0.8282, 0.2561, 0.0106], ["O", 0.4298, 0.759, 0.1493], ["Mg", 0.6165, 0.4008, 0.5958], ["O", 0.447, 0.0227, 0.3137], ["Mg", 0.097, 0.2065, 0.5066], ["Zr", 0.9073, 0.3604, 0.4421], ["O", 0.8522, 0.5302, 0.3512], ["Mg", 0.9551, 0.629, 0.8363], ["Mg", 0.1444, 0.1795, 0.9664], ["Zr", 0.6719, 0.4978, 0.3645], ["Mg", 0.3564, 0.625, 0.0482], ["O", 0.9272, 0.2253, 0.5551], ["Mg", 0.385, 0.3658, 0.4413], ["Zr", 0.7836, 0.3277, 0.8413], ["O", 0.5981, 0.7644, 0.7194], ["O", 0.4763, 0.2956, 0.0867], ["Zr", 0.2851, 0.2508, 0.7198], ["O", 0.116, 0.1291, 0.1338], ["Mg", 0.1797, 0.9701, 0.5905], ["O", 0.6093, 0.1393, 0.9263], ["O", 0.6276, 0.5028, 0.7311], ["O", 0.7404, 0.0791, 0.4417], ["O", 0.0011, 0.7829, 0.9351], ["Mg", 0.6327, 0.0176, 0.0625], ["O", 0.4016, 0.5786, 0.8868], ["O", 0.1362, 0.3405, 0.8913], ["O", 0.1018, 0.6753, 0.5267], ["O", 0.0376, 0.0658, 0.891], ["Mg", 0.1001, 0.4597, 0.0259], ["Mg", 0.4786, 0.1528, 0.209], ["Mg", 0.0976, 0.2608, 0.2605], ["Mg", 0.6775, 0.7677, 0.4138], ["O", 0.1726, 0.3764, 0.1621], ["Mg", 0.9299, 0.6182, 0.2081], ["O", 0.1857, 0.6093, 0.0858], ["O", 0.8971, 0.7034, 0.6693], ["O", 0.9109, 0.2744, 0.2783], ["O", 0.1085, 0.8751, 0.7187], ["Mg", 0.4866, 0.9333, 0.621], ["O", 0.6778, 0.8783, 0.2539], ["Mg", 0.341, 0.1213, 0.4229], ["Mg", 0.7613, 0.5574, 0.0132], ["Mg", 0.8553, 0.8717, 0.2262], ["O", 0.2366, 0.8814, 0.0016], ["O", 0.6541, 0.1357, 0.191], ["O", 0.3938, 0.5122, 0.1805], ["O", 0.5546, 0.8684, 0.4738], ["O", 0.3679, 0.2403, 0.5659], ["O", 0.8066, 0.72, 0.1259], ["Mg", 0.273, 0.5316, 0.7813], ["Mg", 0.6547, 0.254, 0.0586], ["O", 0.6602, 0.4033, 0.9551], ["O", 0.6343, 0.8578, 0.99], ["O", 0.4432, 0.3028, 0.8054], ["O", 0.6878, 0.4145, 0.2064], ["O", 0.0382, 0.8248, 0.2101], ["O", 0.9245, 0.0171, 0.2969], ["Mg", 0.1988, 0.5215, 0.2499], ["O", 0.2822, 0.5002, 0.4119], ["O", 0.7896, 0.6614, 0.879], ["O", 0.801, 0.9083, 0.8171], ["Mg", 0.0578, 0.425, 0.7566], ["Mg", 0.4386, 0.7259, 0.7828], ["O", 0.8533, 0.1719, 0.7874], ["O", 0.8572, 0.7919, 0.4053], ["Mg", 0.5475, 0.4556, 0.1139], ["O", 0.2449, 0.8989, 0.2755], ["O", 0.1525, 0.1389, 0.6519], ["O", 0.1634, 0.1265, 0.3734], ["O", 0.5149, 0.48, 0.4767], ["Zr", 0.9196, 0.6434, 0.4935], ["Mg", 0.9134, 0.9507, 0.4542], ["Mg", 0.3543, 0.9168, 0.1469], ["O", 0.8306, 0.9757, 0.0641], ["Mg", 0.4366, 0.1917, 0.9595], ["Mg", 0.8547, 0.3635, 0.1458], ["Mg", 0.1586, 0.7146, 0.6825], ["Mg", 0.0014, 0.1114, 0.7285], ["O", 0.2942, 0.1348, 0.8744], ["O", 0.4409, 0.9019, 0.7933], ["O", 0.5986, 0.6036, 0.0511], ["Mg", 0.3761, 0.6043, 0.5173], ["Mg", 0.6229, 0.9161, 0.8145], ["O", 0.3251, 0.6579, 0.6701], ["O", 0.3298, 0.7258, 0.3999], ["Mg", 0.9306, 0.8665, 0.7113], ["O", 0.3846, 0.2565, 0.3135], ["O", 0.3394, 0.9793, 0.5376], ["Zr", 0.0989, 0.0069, 0.2558], ["Zr", 0.1501, 0.7654, 0.368], ["O", 0.0876, 0.349, 0.4151], ["Mg", 0.1411, 0.4865, 0.5081], ["Mg", 0.8021, 0.1364, 0.283], ["O", 0.0647, 0.6151, 0.3168], ["O", 0.7279, 0.6236, 0.5229], ["Zr", 0.6105, 0.7538, 0.1369], ["Mg", 0.111, 0.9143, 0.886], ["O", 0.7265, 0.3609, 0.4677], ["O", 0.6191, 0.0403, 0.6775], ["Mg", 0.1215, 0.765, 0.0671], ["Mg", 0.3929, 0.8865, 0.4026], ["Zr", 0.8285, 0.8276, 0.9676], ["O", 0.9054, 0.0041, 0.6169], ["O", 0.9257, 0.5027, 0.0765], ["O", 0.0847, 0.9074, 0.4511], ["O", 0.4401, 0.0397, 0.0617], ["O", 0.8962, 0.4522, 0.8097]]}, "structure_after_r2scan": {"lattice_angstrom": [[11.308, -0.019, -0.165], [-0.019, 11.559, -0.069], [-0.165, -0.069, 11.24]], "sites_fractional": [["O", 0.6798, 0.2737, 0.6928], ["Zr", 0.714, 0.6519, 0.7045], ["O", 0.1123, 0.5881, 0.7949], ["Mg", 0.5599, 0.1788, 0.7631], ["Mg", 0.609, 0.9925, 0.3612], ["Mg", 0.3408, 0.3498, 0.1801], ["Mg", 0.3548, 0.9764, 0.9156], ["O", 0.5998, 0.6509, 0.3008], ["O", 0.9737, 0.4841, 0.5679], ["O", 0.2112, 0.4087, 0.6612], ["Mg", 0.4266, 0.6449, 0.2814], ["Mg", 0.5241, 0.4582, 0.8553], ["Zr", 0.7666, 0.1226, 0.6147], ["Mg", 0.8831, 0.0988, 0.9584], ["O", 0.831, 0.2545, 0.017], ["O", 0.4298, 0.759, 0.1466], ["Mg", 0.6145, 0.3983, 0.597], ["O", 0.446, 0.0241, 0.314], ["Mg", 0.1002, 0.2083, 0.5096], ["Zr", 0.9077, 0.3595, 0.4483], ["O", 0.8548, 0.5276, 0.3527], ["Mg", 0.9546, 0.6293, 0.8351], ["Mg", 0.1466, 0.1792, 0.9673], ["Zr", 0.6711, 0.4987, 0.3668], ["Mg", 0.3543, 0.6234, 0.045], ["O", 0.9303, 0.2281, 0.5646], ["Mg", 0.3801, 0.3644, 0.4457], ["Zr", 0.7879, 0.3238, 0.8464], ["O", 0.5931, 0.7665, 0.7128], ["O", 0.4774, 0.2952, 0.0905], ["Zr", 0.2811, 0.2555, 0.7274], ["O", 0.1146, 0.1286, 0.1352], ["Mg", 0.1831, 0.9717, 0.5943], ["O", 0.6088, 0.1383, 0.9269], ["O", 0.6206, 0.5096, 0.7262], ["O", 0.7406, 0.08, 0.4431], ["O", 0.0007, 0.7843, 0.9326], ["Mg", 0.6313, 0.0162, 0.0635], ["O", 0.4019, 0.5789, 0.8844], ["O", 0.1376, 0.3348, 0.8791], ["O", 0.0998, 0.6797, 0.5255], ["O", 0.038, 0.0647, 0.8925], ["Mg", 0.0972, 0.4575, 0.0183], ["Mg", 0.4789, 0.1537, 0.2116], ["Mg", 0.0994, 0.261, 0.2614], ["Mg", 0.6786, 0.7686, 0.4112], ["O", 0.1704, 0.3753, 0.1581], ["Mg", 0.9278, 0.6167, 0.2079], ["O", 0.184, 0.6082, 0.0807], ["O", 0.897, 0.7032, 0.671], ["O", 0.9095, 0.2735, 0.2831], ["O", 0.1107, 0.8753, 0.7194], ["Mg", 0.4879, 0.9281, 0.6194], ["O", 0.6778, 0.8772, 0.2523], ["Mg", 0.3435, 0.1215, 0.4273], ["Mg", 0.7601, 0.5551, 0.0085], ["Mg", 0.8562, 0.8706, 0.2267], ["O", 0.2386, 0.881, 0.0015], ["O", 0.6543, 0.1343, 0.1928], ["O", 0.3941, 0.5124, 0.1777], ["O", 0.5556, 0.8672, 0.4703], ["O", 0.367, 0.2408, 0.5715], ["O", 0.8068, 0.72, 0.1249], ["Mg", 0.2723, 0.5339, 0.7754], ["Mg", 0.6556, 0.253, 0.0628], ["O", 0.6621, 0.4009, 0.9534], ["O", 0.6329, 0.8564, 0.9878], ["O", 0.4429, 0.3045, 0.8107], ["O", 0.6876, 0.4132, 0.2077], ["O", 0.0376, 0.8251, 0.2093], ["O", 0.9246, 0.0164, 0.2984], ["Mg", 0.1984, 0.5229, 0.245], ["O", 0.2817, 0.4992, 0.4093], ["O", 0.7881, 0.66, 0.8776], ["O", 0.7976, 0.9008, 0.8132], ["Mg", 0.0528, 0.4287, 0.7425], ["Mg", 0.4382, 0.7273, 0.7835], ["O", 0.8519, 0.1681, 0.7919], ["O", 0.8611, 0.7908, 0.4062], ["Mg", 0.5472, 0.4554, 0.1117], ["O", 0.2449, 0.8985, 0.2739], ["O", 0.1544, 0.1375, 0.6551], ["O", 0.1646, 0.1273, 0.3768], ["O", 0.5148, 0.4796, 0.4744], ["Zr", 0.9194, 0.6431, 0.4951], ["Mg", 0.9162, 0.9503, 0.4562], ["Mg", 0.3564, 0.9181, 0.1471], ["O", 0.8309, 0.9733, 0.0637], ["Mg", 0.4395, 0.1908, 0.9612], ["Mg", 0.8549, 0.3667, 0.1517], ["Mg", 0.1573, 0.7166, 0.6846], ["Mg", 0.0022, 0.1161, 0.7297], ["O", 0.2946, 0.1351, 0.8759], ["O", 0.4394, 0.9012, 0.7934], ["O", 0.598, 0.601, 0.0475], ["Mg", 0.3766, 0.6048, 0.5147], ["Mg", 0.6212, 0.917, 0.8144], ["O", 0.3231, 0.6594, 0.6675], ["O", 0.3291, 0.725, 0.3964], ["Mg", 0.9311, 0.8666, 0.7119], ["O", 0.3818, 0.2556, 0.3152], ["O", 0.3407, 0.9782, 0.5368], ["Zr", 0.0996, 0.0077, 0.2583], ["Zr", 0.1477, 0.7674, 0.3665], ["O", 0.0884, 0.3482, 0.4179], ["Mg", 0.1426, 0.4887, 0.5047], ["Mg", 0.8036, 0.136, 0.2859], ["O", 0.0679, 0.6152, 0.3125], ["O", 0.7274, 0.6255, 0.519], ["Zr", 0.6111, 0.7517, 0.1326], ["Mg", 0.1102, 0.9159, 0.8878], ["O", 0.7273, 0.3647, 0.4714], ["O", 0.6172, 0.0412, 0.6774], ["Mg", 0.1238, 0.7646, 0.0669], ["Mg", 0.3909, 0.8872, 0.3993], ["Zr", 0.8283, 0.8261, 0.9666], ["O", 0.9049, 0.0043, 0.62], ["O", 0.9239, 0.5013, 0.0765], ["O", 0.0877, 0.9101, 0.4505], ["O", 0.4418, 0.0397, 0.0626], ["O", 0.8966, 0.4499, 0.813]]}, "notes_on_the_results": {"known_limit": "Against 12 measured cases on GaN and SiC, ten of this method's conduction edges were within about 0.8 eV, as often high as low. MgO's was about 3 eV too low, and that of an oxide of Al and Ti 1.5 eV too high. So a change in the barrier for electrons between insulators was no better than predicting none. "}, "run_times": ["r²SCAN and HSE06 on the channel's crystal in our DFT code (8 atoms): 8 s on 16 vCPUs (Intel Xeon).", "melt, quench and vibrations of the glass with PET-MAD, 6 runs (121 atoms): 2,193 to 2,512 s each on 4 vCPUs (AMD EPYC).", "r²SCAN relaxation of the glass in our DFT code, 6 runs (121 atoms): 112 to 251 s each on 16 vCPUs (AMD EPYC, Intel Xeon).", "levels of the glass in our DFT code, once with HSE06 and twice with dielectric-dependent PBE0, 6 runs (121 atoms): 283 to 977 s each on 16 vCPUs (AMD EPYC, Intel Xeon).", "melt and quench of the insulator on the channel with PET-MAD, 10 runs (290 atoms): 828 to 1,618 s each on 16 vCPUs (AMD EPYC, Intel Xeon).", "r²SCAN relaxation of the stack in our DFT code, 10 runs (386 atoms): 156 to 354 s each on 16 vCPUs (AMD EPYC, Intel Xeon)."]}